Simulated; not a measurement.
{"formula": "Cd4Be3Si3O12Se", "space_group": "P-43n", "property": "infrared spectrum", "method": {"name": "r²SCAN, from the harmonic vibrations at Γ and the Born charges", "program": "dft", "known_error": "In our tests of r²SCAN on 200 measured infrared and Raman lines of 41 crystals, half of the frequencies were within 1.6% and nine in ten within 7%, soft ones worst, but no intensity was compared with a measurement."}, "notes": ["By symmetry, the optical modes are 4A1 + 10E, seen in Raman spectra alone; 18T2, seen in both Raman and infrared spectra; and 6A2 + 17T1, seen in neither.", "Only a few kinds of bond are examined in naming a mode's motion, so it may also stretch others.", "The lines are at their harmonic, transverse frequencies. Stability away from Γ wasn't calculated. Intensities are areas, averaged over directions and for a mole of the formula as it's written. A relative one has the largest as 100, and is null where symmetry forbids the line. Only the main shares of the kinetic energy are given.", "The remaining notes are on the crystal's structure and ground state.", "The gap in r²SCAN is typically 20 to 30% too narrow, by our tests."], "values": {"infrared_active_lines": 18, "strongest_line_cm-1": 915, "its_intensity_km_per_mol": 4481, "total_intensity_km_per_mol": 16090, "highest_polar_longitudinal_frequency_cm-1": 1011, "lines": [{"frequency_cm-1": 59, "symmetry": "T1", "relative_intensity": null, "raman_active": false, "kinetic_energy": "Cd 69%, Se 26%"}, {"frequency_cm-1": 77, "symmetry": "T1", "relative_intensity": null, "raman_active": false, "kinetic_energy": "Cd 81%"}, {"frequency_cm-1": 83, "symmetry": "T2", "relative_intensity": 0, "raman_active": true, "kinetic_energy": "Cd 75%, Se 19%"}, {"frequency_cm-1": 89, "symmetry": "T1", "relative_intensity": null, "raman_active": false, "kinetic_energy": "Cd 85%"}, {"frequency_cm-1": 102, "symmetry": "T2", "relative_intensity": 0, "raman_active": true, "kinetic_energy": "Cd 89%"}, {"frequency_cm-1": 113, "symmetry": "T2", "relative_intensity": 11, "raman_active": true, "kinetic_energy": "O 63%, Cd 23%"}, {"frequency_cm-1": 117, "symmetry": "E", "relative_intensity": null, "raman_active": true, "kinetic_energy": "Cd 85%"}, {"frequency_cm-1": 118, "symmetry": "E", "relative_intensity": null, "raman_active": true, "kinetic_energy": "Cd 98%"}, {"frequency_cm-1": 134, "symmetry": "A1", "relative_intensity": null, "raman_active": true, "kinetic_energy": "Cd 95%"}, {"frequency_cm-1": 149, "symmetry": "T2", "relative_intensity": 0, "raman_active": true, "kinetic_energy": "O 72%, Si 19%"}, {"frequency_cm-1": 155, "symmetry": "A2", "relative_intensity": null, "raman_active": false, "kinetic_energy": "Cd 97%"}, {"frequency_cm-1": 171, "symmetry": "T1", "relative_intensity": null, "raman_active": false, "kinetic_energy": "O 79%"}, {"frequency_cm-1": 190, "symmetry": "T2", "relative_intensity": 0, "raman_active": true, "kinetic_energy": "Se 65%, Cd 24%"}, {"frequency_cm-1": 193, "symmetry": "T1", "relative_intensity": null, "raman_active": false, "kinetic_energy": "Se 64%, Cd 25%"}, {"frequency_cm-1": 204, "symmetry": "T2", "relative_intensity": 10, "raman_active": true, "kinetic_energy": "O 65%, Cd 20%"}, {"frequency_cm-1": 204, "symmetry": "T1", "relative_intensity": null, "raman_active": false, "kinetic_energy": "O 78%"}, {"frequency_cm-1": 237, "symmetry": "E", "relative_intensity": null, "raman_active": true, "kinetic_energy": "O 66%, Si 20%"}, {"frequency_cm-1": 252, "symmetry": "A2", "relative_intensity": null, "raman_active": false, "kinetic_energy": "Si 47%, O 43%"}, {"frequency_cm-1": 261, "symmetry": "T1", "relative_intensity": null, "raman_active": false, "kinetic_energy": "O 94%"}, {"frequency_cm-1": 288, "symmetry": "A1", "relative_intensity": null, "raman_active": true, "kinetic_energy": "O 96%"}, {"frequency_cm-1": 308, "symmetry": "E", "relative_intensity": null, "raman_active": true, "kinetic_energy": "O 90%"}, {"frequency_cm-1": 315, "symmetry": "T1", "relative_intensity": null, "raman_active": false, "kinetic_energy": "O 62%, Si 27%"}, {"frequency_cm-1": 317, "symmetry": "T2", "relative_intensity": 0, "raman_active": true, "kinetic_energy": "O 52%, Si 33%"}, {"frequency_cm-1": 341, "symmetry": "T2", "relative_intensity": 0, "raman_active": true, "kinetic_energy": "O 80%"}, {"frequency_cm-1": 347, "symmetry": "T1", "relative_intensity": null, "raman_active": false, "kinetic_energy": "O 65%, Si 21%"}, {"frequency_cm-1": 381, "symmetry": "A2", "relative_intensity": null, "raman_active": false, "kinetic_energy": "O 85%"}, {"frequency_cm-1": 416, "symmetry": "T2", "relative_intensity": 4, "raman_active": true, "kinetic_energy": "O 65%, Si 28%"}, {"frequency_cm-1": 425, "symmetry": "T1", "relative_intensity": null, "raman_active": false, "kinetic_energy": "O 84%"}, {"frequency_cm-1": 436, "symmetry": "E", "relative_intensity": null, "raman_active": true, "kinetic_energy": "O 65%, Si 27%"}, {"frequency_cm-1": 498, "symmetry": "T2", "relative_intensity": 11, "raman_active": true, "kinetic_energy": "O 76%, Be 16%"}, {"frequency_cm-1": 500, "symmetry": "T1", "relative_intensity": null, "raman_active": false, "kinetic_energy": "O 62%, Be 21%"}, {"frequency_cm-1": 503, "symmetry": "E", "relative_intensity": null, "raman_active": true, "kinetic_energy": "O 95%"}, {"frequency_cm-1": 512, "symmetry": "T2", "relative_intensity": 53, "raman_active": true, "kinetic_energy": "O 68%, Be 17%"}, {"frequency_cm-1": 533, "symmetry": "A1", "relative_intensity": null, "raman_active": true, "kinetic_energy": "O 98%"}, {"frequency_cm-1": 546, "symmetry": "T2", "relative_intensity": 0, "raman_active": true, "kinetic_energy": "O 74%"}, {"frequency_cm-1": 565, "symmetry": "E", "relative_intensity": null, "raman_active": true, "kinetic_energy": "O 97%"}, {"frequency_cm-1": 588, "symmetry": "A2", "relative_intensity": null, "raman_active": false, "kinetic_energy": "O 94%"}, {"frequency_cm-1": 590, "symmetry": "T1", "relative_intensity": null, "raman_active": false, "kinetic_energy": "O 68%, Si 23%"}, {"frequency_cm-1": 661, "symmetry": "E", "relative_intensity": null, "raman_active": true, "kinetic_energy": "Be 66%, O 25%"}, {"frequency_cm-1": 708, "symmetry": "T2", "relative_intensity": 44, "raman_active": true, "kinetic_energy": "Be 78%", "motion": "stretches Be–O"}, {"frequency_cm-1": 713, "symmetry": "T1", "relative_intensity": null, "raman_active": false, "kinetic_energy": "Be 56%, O 41%"}, {"frequency_cm-1": 735, "symmetry": "A2", "relative_intensity": null, "raman_active": false, "kinetic_energy": "Be 77%, O 17%", "motion": "stretches Be–O"}, {"frequency_cm-1": 742, "symmetry": "T2", "relative_intensity": 26, "raman_active": true, "kinetic_energy": "Be 74%, O 18%", "motion": "stretches Be–O"}, {"frequency_cm-1": 762, "symmetry": "T1", "relative_intensity": null, "raman_active": false, "kinetic_energy": "Be 69%, O 24%", "motion": "stretches Be–O"}, {"frequency_cm-1": 770, "symmetry": "T2", "relative_intensity": 24, "raman_active": true, "kinetic_energy": "Be 68%, O 24%", "motion": "stretches Be–O"}, {"frequency_cm-1": 912, "symmetry": "A2", "relative_intensity": null, "raman_active": false, "kinetic_energy": "O 59%, Si 41%", "motion": "stretches Si–O"}, {"frequency_cm-1": 915, "symmetry": "T2", "relative_intensity": 100, "raman_active": true, "kinetic_energy": "O 66%, Si 34%", "motion": "stretches Si–O"}, {"frequency_cm-1": 917, "symmetry": "A1", "relative_intensity": null, "raman_active": true, "kinetic_energy": "O 100%", "motion": "stretches Si–O"}, {"frequency_cm-1": 926, "symmetry": "T2", "relative_intensity": 56, "raman_active": true, "kinetic_energy": "O 61%, Si 38%", "motion": "stretches Si–O"}, {"frequency_cm-1": 932, "symmetry": "T1", "relative_intensity": null, "raman_active": false, "kinetic_energy": "O 70%, Si 23%", "motion": "stretches Si–O"}, {"frequency_cm-1": 945, "symmetry": "E", "relative_intensity": null, "raman_active": true, "kinetic_energy": "O 82%, Be 18%", "motion": "stretches Be–O and Si–O"}, {"frequency_cm-1": 946, "symmetry": "T2", "relative_intensity": 20, "raman_active": true, "kinetic_energy": "O 61%, Si 39%", "motion": "stretches Si–O"}, {"frequency_cm-1": 963, "symmetry": "T1", "relative_intensity": null, "raman_active": false, "kinetic_energy": "O 71%", "motion": "stretches Si–O and Be–O"}, {"frequency_cm-1": 985, "symmetry": "E", "relative_intensity": null, "raman_active": true, "kinetic_energy": "O 66%, Si 33%", "motion": "stretches Si–O"}, {"frequency_cm-1": 1022, "symmetry": "T1", "relative_intensity": null, "raman_active": false, "kinetic_energy": "O 63%, Si 35%", "motion": "stretches Si–O"}]}, "structure": {"cell": {"a": 8.516}, "sites": [["Cd", "8e", 0.1767, 0.1767, 0.1767], ["Be", "6c", 0.25, 0.5, 0], ["Si", "6d", 0.25, 0, 0.5], ["O", "24i", 0.0679, 0.3552, 0.645], ["Se", "2a", 0, 0, 0]], "relaxed_in": "r²SCAN", "starting_structure": "a calculated one from the Materials Project"}, "ground_state": {"method": "r²SCAN", "program": "dft", "energy_above_hull_meV_per_atom": 0, "magnetic_order": "none"}, "notes_on_the_results": {"notes": ["The Born charges, as means over directions and each element's atoms, are 2.25 for Cd, 1.98 for Be, 3.11 for Si, −1.91 for O and −1.32 for Se. A line's dipole needn't follow from the mean Born charges, since their principal values run from −2.48 to −1.27 for O. A flat surface's strongest phonon polariton, at which the permittivity is −1, lies at 989 cm⁻¹."]}, "run_times": {"this_property": ["r²SCAN DFPT Γ-point phonons, permittivity and Born charges with their ground state (46 atoms, 3×3×3 k-mesh, further k-points of its own for the field's response): 8.3 min on 4 vCPUs (Intel Xeon 6975P-C)."]}}